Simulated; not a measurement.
{"formula": "Ta3TeI7", "space_group": "P3m1", "property": "Bader charges", "method": {"name": "r²SCAN+rVV10, with Bader's analysis of the density", "program": "our DFT code", "known_error": "In our tests on over 100 crystals, our DFT code's and VASP's mean charges of an element differed by 0.01 e in the median, and by about 0.3 e at most, in perchlorates, where our DFT code's match a calculation with all the electrons."}, "notes": ["Sites are numbered by element in the order of the structure's list, and are given only where an element's atoms differ by 0.05 e or more.", "A Bader charge is not an oxidation state: in a salt it's usually smaller, and in an alloy it also counts how the atoms share the space.", "Our own script averages the atoms' charges, and gives any maximum of the density on a bond between two like atoms of a non-metal or metalloid to those atoms.", "The values leave out spin–orbit coupling."], "caution": "The crystal's structure or ground state is in some doubt; see the notes after the results.", "structure": {"cell": {"a": 7.625, "c": 6.998}, "sites": [["Ta", "3d", 0.1303, 0.8697, 0], ["Te", "1a", 0, 0, 0.2989], ["I", "1b", "1/3", "2/3", 0.7901], ["I", "3d", 0.5013, 0.4987, 0.2183], ["I", "3d", 0.8308, 0.1692, 0.7366]], "relaxed_in": "r²SCAN+rVV10", "starting_structure": "a calculated one from the Alexandria database"}, "values": {"mean_charges_e": {"Ta": 1.27, "Te": -0.53, "I": -0.47}, "charges_of_unlike_sites_e": {"I1": -0.51, "I2": -0.5, "I3": -0.42}, "mean_basin_volumes_Å3": {"Ta": 16.0, "Te": 34.4, "I": 38.6}}, "ground_state": {"method": "r²SCAN+rVV10", "program": "our DFT code", "energy_above_hull_meV_per_atom": 0, "magnetic_order": "none"}, "notes_on_the_results": {"notes": ["The remaining notes are on the crystal's structure and ground state.", "At its size, the gap in r²SCAN+rVV10 is typically 20 to 40% too narrow, by our tests, and can be under half the real one."]}, "run_times": {"this_property": ["Our DFT code, r²SCAN+rVV10 single point with Bader charges (11 atoms, 150 k-points): 68 s on 4 vCPUs (Intel Xeon)."]}}